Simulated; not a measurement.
{"formula": "Ti3Mo2Au", "space_group": "P4/mmm", "property": "orbital make-up of the electronic states", "method": {"name": "r²SCAN, with Löwdin's projections of the states", "program": "our DFT code", "known_error": "In our tests on 61 crystals, our DFT code and VASP agreed within 0.05 eV on a centre and 1 point on a share nine times in ten, but another choice of orbitals often changes a share by 10 to 60% of itself, and typically moves a centre by 0.1 eV, or by 0.3 for an early metal's d and 0.7 for a metal's p."}, "notes": ["Our DFT code projects the states on free atoms' orbitals, made orthogonal by Löwdin's method, and our own script averages over energy, so counts and shares are approximate.", "A shell's centre is the mean energy of the middle 80% of its filled states, over all its element's atoms, and its marks are the means around their 10% and 90% points. Its count includes its share of the bonds, so a formally empty shell has one too.", "Energies are from the Fermi level, and states are counted down to −12 eV, or −17 for Ti 3d and Mo 4d. A shell may have gaps between its marks, so its centre is a mean and needn't be a level. Weight in a distant band can pull a mark far out, and the centre too.", "Densities of states are of both spins, and are converged to about 5%, except beside narrow peaks and in dips. Those at the Fermi level are averaged over about 0.1 eV, so beside a steep edge they take in its tail.", "The rest of the states lies in shells that aren't named, such as most elements' outer s, or in no orbital, as between the atoms. Most metals' empty p shells aren't projected on, so their neighbours' counts and shares take in part of that weight.", "These states are calculated without spin–orbit coupling, which would split Au 5d."], "structure": {"cell": {"a": 3.204, "c": 9.413}, "sites": [["Ti", "1a", 0, 0, 0], ["Ti", "2g", 0, 0, 0.3178], ["Mo", "2h", 0.5, 0.5, 0.1686], ["Au", "1d", 0.5, 0.5, 0.5]], "relaxed_in": "r²SCAN", "starting_structure": "a calculated one from the Alexandria database"}, "values": {"filled_shells": {"Ti 3d": {"electrons_per_atom": 2.8, "centre_eV": -1.56, "lower_mark_eV": -4.0, "upper_mark_eV": -0.3}, "Mo 4d": {"electrons_per_atom": 5.5, "centre_eV": -1.72, "lower_mark_eV": -3.2, "upper_mark_eV": -0.5}, "Au 5d": {"electrons_per_atom": 9.6, "centre_eV": -5.45, "lower_mark_eV": -6.2, "upper_mark_eV": -3.9}}, "states_at_the_fermi_level_per_eV_per_atom": 0.92, "mean_states_per_eV_per_atom_in_ranges_from_the_fermi_level": {"−1.5 to 0 eV": 1.18, "−0.3 to 0 eV": 1.06, "0 to 0.3 eV": 0.8, "0 to 1.5 eV": 0.73}, "shares_at_the_fermi_level_percent": {"Ti 3d": 44, "Mo 4d": 37, "Au 5d": 2, "the rest": 17}, "states_at_the_fermi_level_per_eV_per_atom_of_its_element": {"Ti 3d": 0.8, "Mo 4d": 1.02, "Au 5d": 0.11}}, "ground_state": {"method": "r²SCAN", "program": "our DFT code", "energy_above_hull_meV_per_atom": 43, "magnetic_order": "none"}, "notes_on_the_results": {"notes": ["Within 1.5 eV of the Fermi level the density of states, per eV and atom and averaged over about 0.1 eV, is highest (1.50) at −0.75 eV. It stays above half of that from −2.93 to +0.18 eV, which reaches beyond those 1.5 eV. Within 1.5 eV of the Fermi level it is lowest (0.34) at +1.00 eV."]}, "run_times": {"this_property": ["Our DFT code, r²SCAN single point with density of states (6 atoms, 484 k-points, 2,800-point k-mesh for the density of states): 27 s on 4 vCPUs (AMD EPYC)."]}}